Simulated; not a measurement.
{"formula": "LiFeAs2O7", "space_group": "C2", "property": "phonon spectrum", "method": {"name": "harmonic phonons by finite displacements in r²SCAN+U", "program": "The DFT code for the forces and phonopy 4.13 for the interpolation, with our own scripts for the force constants and sums", "known_error": "In our tests of r²SCAN on magnetic insulators, mostly with a U, the highest optical frequency at Γ, without any longitudinal shift, was typically 1% from the measured one and at worst 35% (17 crystals), and the entropy, which lacks the spins' part, up to 22% too low (4)."}, "notes": ["The force constants are from frozen waves at 6 distinct wavevectors, on a superlattice that is at least 9 Å across. One further wave was calculated apart, and the interpolation doesn't use it.", "The LO–TO splitting is from Born charges and ε∞ found by perturbation theory with PBEsol+U, on the crystal as relaxed in PBEsol+U, with a U of 3.5 eV on Fe, so the longitudinal modes and the highest frequency are less sure than the rest.", "The optical frequencies at Γ are without the shift of the longitudinal modes.", "The sums over the modes are given whether or not the crystal survives to each temperature, and leave out anharmonicity, thermal expansion and the spins' part.", "An instability between the calculated wavevectors could be missed, as could a weak one to a uniform strain.", "The Debye temperature is that of a Debye spectrum with the same mean frequency, and can lie far from the usual one, which rests on the sound waves.", "The dispersion's lines are in the reciprocal axes of the conventional cell, and run from Γ up to the wave that doubles the primitive cell. A point with * is interpolated, which is least sure for the lowest branches, and can make a real mode imaginary. At ζ = 0 the longitudinal modes have their shift for that direction. On a superlattice under 10 Å across, a low mode with * can be off by half or more, as one was in our test of HfVGe. Here the interpolation may well make the lowest modes too soft.", "Wavevectors q are in the reciprocal axes of the conventional cell. After ≡ comes the shortest equivalent one.", "The remaining notes are on the crystal's structure and ground state.", "In our tests on oxides, the gap in r²SCAN with a U missed measured ones by 0.5 eV on average, and was about as often too wide as too narrow.", "r²SCAN+U can choose the wrong magnetic order, or give one to a crystal that really has none."], "caution": "Some of these results are doubtful; see the notes after them.", "structure": {"cell": {"a": 6.698, "b": 8.316, "c": 4.759, "beta": 104.14}, "sites": [["Li", "2a", 0, 0, 0], ["Fe", "2a", 0, 0.6231, 0], ["As", "4c", 0.2164, 0.2864, 0.4078], ["O", "2b", 0, 0.2065, 0.5], ["O", "4c", 0.1073, 0.8063, 0.2759], ["O", "4c", 0.169, 0.4666, 0.2564], ["O", "4c", 0.251, 0.6429, 0.8251]], "relaxed_in": "r²SCAN+U (U = 2.5 eV on Fe)", "starting_structure": "a calculated one from the Materials Project"}, "values": {"has_imaginary_modes": null, "highest_frequency_cm-1": 986, "optical_frequencies_at_gamma_cm-1": [18, 99, 134, 174, 188, 200, 213, 216, 259, 268, 293, 297, 336, 345, 347, 364, 378, 383, 410, 426, 469, 474, 531, 778, 815, 818, 845, 868, 909, 922], "highest_longitudinal_frequency_at_gamma_cm-1": 986, "frequencies_at_zone_boundary_cm-1": {"q = (1/2, 1/2, 1/2)": [30, 100, 106, 122, 126, 159, 165, 190, 198, 201, 235, 241, 268, 290, 309, 312, 330, 342, 368, 390, 413, 426, 445, 455, 476, 548, 768, 822, 832, 852, 903, 911, 954], "q = (1/2, 1/2, 0)": [43, 78, 104, 128, 131, 140, 151, 171, 197, 227, 234, 258, 267, 286, 315, 330, 334, 357, 364, 374, 386, 419, 433, 477, 498, 558, 792, 820, 843, 851, 876, 916, 973], "q = (0, 0, 1/2)": [51, 95, 101, 128, 136, 149, 162, 200, 207, 221, 231, 257, 273, 274, 289, 307, 327, 360, 376, 382, 397, 419, 435, 464, 500, 532, 784, 817, 835, 853, 908, 911, 960], "q = (1, 0, 1/2) ≡ (0, 1, 1/2)": [86, 95, 106, 126, 130, 138, 161, 163, 181, 212, 215, 240, 268, 275, 286, 314, 332, 350, 386, 407, 411, 423, 426, 455, 460, 562, 783, 806, 832, 851, 898, 910, 949], "q = (1, 0, 0) ≡ (0, 1, 0)": [88, 100, 117, 128, 132, 156, 157, 197, 198, 211, 240, 246, 279, 280, 309, 319, 319, 334, 359, 394, 401, 425, 427, 454, 474, 577, 777, 819, 845, 864, 864, 914, 986]}, "dispersion_cm-1": {"(ζ, 0, 0)": {"ζ = 0": [0, 0, 0, 31, 99, 137, 183, 188, 200, 213, 226, 265, 275, 293, 321, 336, 345, 358, 364, 378, 396, 426, 435, 469, 522, 531, 805, 818, 845, 851, 869, 922, 951], "ζ = 1/2*": [55, 80, 93, 130, 131, 148, 161, 166, 177, 207, 239, 252, 272, 305, 320, 328, 333, 356, 358, 384, 391, 430, 435, 471, 482, 565, 793, 821, 846, 859, 867, 920, 963], "ζ = 1": [88, 100, 117, 128, 132, 156, 157, 197, 198, 211, 240, 246, 279, 280, 309, 319, 319, 334, 359, 394, 401, 425, 427, 454, 474, 577, 777, 819, 845, 864, 864, 914, 986]}, "(0, ζ, 0)": {"ζ = 0": [0, 0, 0, 18, 99, 134, 174, 188, 213, 214, 216, 259, 268, 297, 297, 337, 347, 357, 364, 383, 407, 410, 426, 474, 498, 547, 778, 815, 840, 864, 868, 909, 986], "ζ = 1/2*": [49, 62, 86, 101, 129, 133, 170, 190, 199, 225, 227, 248, 284, 284, 302, 315, 342, 346, 359, 384, 401, 418, 428, 468, 487, 563, 777, 817, 843, 863, 865, 913, 986], "ζ = 1": [88, 100, 117, 128, 132, 156, 157, 197, 198, 211, 240, 246, 279, 280, 309, 319, 319, 334, 359, 394, 401, 425, 427, 454, 474, 577, 777, 819, 845, 864, 864, 914, 986]}, "(0, 0, ζ)": {"ζ = 0": [0, 0, 0, 46, 99, 134, 175, 188, 200, 213, 223, 259, 293, 294, 336, 344, 345, 354, 364, 378, 401, 418, 426, 469, 476, 531, 778, 818, 845, 863, 901, 922, 941], "ζ = 1/4*": [47, 60, 72, 111, 122, 125, 170, 181, 207, 214, 239, 248, 276, 289, 316, 322, 349, 358, 370, 380, 388, 417, 436, 464, 492, 531, 780, 824, 831, 861, 905, 915, 952], "ζ = 1/2": [51, 95, 101, 128, 136, 149, 162, 200, 207, 221, 231, 257, 273, 274, 289, 307, 327, 360, 376, 382, 397, 419, 435, 464, 500, 532, 784, 817, 835, 853, 908, 911, 960]}}, "density_of_states": {"bin_width_cm-1": 50, "percent_of_modes": [2, 6, 9, 10, 8, 8, 11, 8, 8, 6, 1, 2, 0, 0, 0, 3, 6, 5, 4, 3]}, "mean_frequency_cm-1": 403, "mean_frequency_by_element_cm-1": {"Li": 277, "Fe": 253, "As": 327, "O": 464}, "debye_temperature_of_the_mean_frequency_K": 773, "widest_gap_cm-1": 191, "branch_groups": [{"branches": 26, "range_cm-1": [0, 577], "kinetic_energy_percent": {"O": 57, "As": 20, "Fe": 11, "Li": 12}}, {"branches": 7, "range_cm-1": [768, 986], "kinetic_energy_percent": {"O": 87, "As": 13}}], "zero_point_energy_meV_per_atom": 74.9, "vibrational_free_energy_meV_per_atom": {"50 K": 75, "100 K": 73, "200 K": 64, "298 K": 48, "600 K": -36, "1000 K": -201}, "vibrational_entropy_J_per_K_mol_atoms": {"50 K": 1.5, "100 K": 5.0, "200 K": 12.6, "298 K": 19.0, "600 K": 33.4, "1000 K": 45.4}, "isochoric_heat_capacity_J_per_K_mol_atoms": {"50 K": 2.9, "100 K": 7.6, "200 K": 14.4, "298 K": 18.1, "600 K": 22.5, "1000 K": 24.0}, "isochoric_specific_heat_at_298_K_J_per_g_K": 0.612, "mean_on_site_force_constant_N_per_m": {"Li": 37, "Fe": 258, "As": 761, "O": 279}, "rms_displacement_along_one_axis_at_298_K_Å": null, "rms_displacement_along_one_axis_at_0_K_Å": null, "rms_displacement_by_axis_at_298_K_Å": null}, "ground_state": {"method": "r²SCAN+U", "program": "dft", "energy_above_hull_meV_per_atom": 0, "magnetic_order": "antiferromagnetic"}, "notes_on_the_results": {"notes": ["No mode is imaginary at the wavevectors that were calculated. Between them the interpolation dips to 29i cm⁻¹ in a few modes, which is probably its own error. At some of its dips, calculated directly, the lowest mode is 8 cm⁻¹ at q = (1/3, 0, 1/3).", "The mode of 18 cm⁻¹ at Γ is within the calculation's noise of zero, and so might be imaginary.", "The zone's boundary is listed only where a wave doubles the cell. The softest mode there has 59% of its kinetic energy on O, 22% on As and 13% on Li.", "The displacements are unsettled and may be far off, and the sums at 50 to 200 K are less sure than the rest, since they rest on the longest waves, which the interpolation makes too soft.", "The forces are those of its calculated antiferromagnetic order at 0 K."]}, "run_times": {"this_property": ["r²SCAN+U single point, 173 runs (spin-polarised): from 10 s (22 atoms, 64 k-points) to 2.1 min (132 atoms, 12 k-points) on 16 vCPUs (AMD EPYC), summing to 83 min.", "PBEsol+U single point (22 atoms, 45 k-points, spin-polarised): 19 s on 4 vCPUs (AMD EPYC).", "PBEsol+U single point (22 atoms, 144 k-points, spin-polarised): 16 s on 16 vCPUs (AMD EPYC).", "PBEsol+U relaxation (22 atoms, 45 k-points, spin-polarised, 6 steps): 16 s on 16 vCPUs (AMD EPYC).", "PBEsol+U single point with band energies, 3 runs (22 atoms, 144 k-points, spin-polarised): from 22 s (bands at 45 k-points) to 34 s (bands at 75 k-points) on 16 vCPUs (AMD EPYC), summing to 78 s.", "PBEsol+U DFPT permittivity and Born charges with their ground state (22 atoms, 75 k-points, further k-points of its own for the field's response, spin-polarised): 48 s on 16 vCPUs (AMD EPYC).", "phonopy, phonon spectrum and thermal properties from given force constants (11 atoms): 4 s on 4 vCPUs (AMD EPYC).", "phonopy, phonon density of states from given force constants (11 atoms): 2 s on 4 vCPUs (AMD EPYC).", "phonopy, phonon dispersion from given force constants (11 atoms): 1 s on 4 vCPUs (AMD EPYC).", "Together these used 23 vCPU-hours."]}}